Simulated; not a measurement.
{"formula": "V2RhIr5", "space_group": "Amm2", "property": "optical response and colour of a metal", "method": {"name": "r²SCAN", "program": "dft", "known_error": "In our tests on 21 metals, its reflectance near 633 nm missed the measured one by 4 percentage points in the median, but by 19 to 28 in copper, TiN and AuAl₂, and in an earlier test by 38 in VN."}, "notes": ["The spectrum is that of independent particles, without local fields or spin–orbit coupling. The free electrons' damping isn't calculated, but taken as 0.1 eV. The transitions between bands are smeared by 0.1 eV, and their lifetimes, which would smooth peaks and dips, are left out.", "A reflectance is a flat surface's at normal incidence, and the colour is that of its mirror reflection in daylight. They and ε are means over polarisations. The film is free-standing and has that mean ε, and the sunlight is AM1.5G. The sphere is far smaller than the wavelength, and a value for a range is a mean over photon energy.", "The lowest plasmon is taken as the first energy at which ε₁ rises through zero with an ε₂ under 2, or under 5 if that zero is sharp."], "values": {"unscreened_plasma_energy_of_free_electrons_eV": 4.76, "least_unscreened_plasma_energy_over_polarisations_eV": 4.44, "polarisation_of_plasmon_and_onset": "along a", "lowest_plasmon_eV": null, "interband_onset_eV": null, "reflectance_percent": {"450 nm": 71, "550 nm": 67, "633 nm": 66, "650 nm": 65}, "permittivity_at_633_nm": {"ε1": 15, "ε2": 55}, "interband_ε2": {"0.5 eV": 42, "0.75 eV": 40, "1 eV": 37, "1.25 eV": 45, "1.5 eV": 51, "2 eV": 54, "3 eV": 35, "5 eV": 11}, "colour_CIELAB": {"L*": 85, "a*": 0, "b*": -3, "C*": 3}, "sunlight_absorbed_by_an_opaque_piece_percent": 34, "daylight_through_a_10_nm_film_percent": 6, "width_of_hyperbolic_range_eV": 0.0, "absorption_of_a_small_sphere_in_water_um2_per_um3": {"400 to 700 nm": 5.3, "700 to 1350 nm": 2.2}, "mean_interband_ε2_from_800_to_2500_nm": 42}, "structure": {"cell": {"a": 4.319, "b": 5.426, "c": 9.364}, "sites": [["V", "2a", 0, 0, 0], ["V", "2b", 0.5, 0, 0.3319], ["Rh", "2a", 0, 0, 0.4984], ["Ir", "2b", 0.5, 0, 0.833], ["Ir", "4d", 0, 0.2482, 0.2493], ["Ir", "4e", 0.5, 0.2499, 0.0817]], "relaxed_in": "r²SCAN", "starting_structure": "a calculated one from the Open Quantum Materials Database"}, "ground_state": {"method": "r²SCAN", "program": "dft", "energy_above_hull_meV_per_atom": 0, "magnetic_order": "none"}, "notes_on_the_results": {"notes": ["The free electrons' plasma energy is 4.76 eV (5.3 along a, 4.5 along b and 4.4 along c). The plasmon is given for light polarised along a, where the crystal conducts best. That polarisation's ε₁ first rises through zero at 0.73 eV, but with an ε₂ of 30 that is too damped to count as a plasmon. That polarisation has no plasmon up to 24 eV.", "Up to 8 eV, the mean ε₂ of the transitions between bands has a local peak of 54 at 2.0 eV. For light polarised along a, the ε₂ of the transitions between bands is already over 1 at 0.3 eV, the lowest energy that is looked at, so no onset is given.", "At 633 nm, depending on the polarisation, it reflects 70% along a, 63% along b and 63% along c, a contrast of 6 points by the unrounded values.", "The absorption of a small sphere of it in water has no strong, clear peak between 0.5 and 5 eV, but rises to 39 μm² per μm³ by 5 eV. The sphere's plasmon needs ε₁ near −3.5 and a small ε₂.", "From 2.05 eV to 2.51 eV, ε₁ is negative for one polarisation and positive for another, and that is the widest of several such stretches. But to count as hyperbolic it has to be larger in size than ε₂ in both, and no such range is 0.05 eV wide. Within that stretch it comes nearest at 2.37 eV, where ε is −8.8 + 52i along a, 8.9 + 53i along b and 8.8 + 54i along c."]}, "run_times": {"this_property": ["r²SCAN single point with independent-particle optics (8 atoms, 576 k-points, 144-point k-mesh for the optics, 140 bands, k·p interpolation between the k-points): 1.7 min on 4 vCPUs (AMD EPYC)."]}}